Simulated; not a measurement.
{"formula": "BaCuZn2F8", "space_group": "P-1", "property": "magnetic ordering temperature, exchange couplings and magnons", "method": {"name": "r²SCAN+U (U = 3 eV on Cu) fit to collinear orders' energies, with a classical Monte Carlo", "program": "The DFT code and UppASD 6.0.2", "known_error": "Our tests had too few crystals with such spins to give its error."}, "notes": ["These values belong to the calculated collinear order, which may well not be the real one, and another order would have others.", "The couplings are from the energies of collinear orders, with the relaxed crystal held. 14 runs were made, in cells of up to 24 atoms. The k-meshes have 30 to 36 points.", "The Curie–Weiss temperature is much rougher than an ordering temperature, and can have the wrong sign where couplings compete.", "With the same couplings, quantum spins S would have mean-field and Curie–Weiss temperatures (S + 1)/S times as large as these classical ones.", "With a U the couplings and magnons may still be too strong. Classical spins order too low, which can hide that in the temperature.", "The remaining notes are on the crystal's structure and ground state.", "In our tests on five chlorides and bromides, the gap in r²SCAN with a U was up to 1.5 eV too narrow. We have tested no fluoride, whose gap may be several eV too narrow.", "r²SCAN+U can choose the wrong magnetic order, or give one to a crystal that really has none."], "caution": "Some of these results are doubtful; see the notes after them.", "structure": {"cell": {"a": 4.571, "b": 5.036, "c": 7.61, "alpha": 85.36, "beta": 91.04, "gamma": 83.92}, "sites": [["Ba", "1a", 0, 0, 0], ["Cu", "1b", 0, 0, 0.5], ["Zn", "2i", 0.4667, 0.4555, 0.687], ["F", "2i", 0.1356, 0.7735, 0.3242], ["F", "2i", 0.1626, 0.7546, 0.7126], ["F", "2i", 0.349, 0.2807, 0.4785], ["F", "2i", 0.4406, 0.2719, 0.9152]], "relaxed_in": "r²SCAN+U (U = 3 eV on Cu)", "starting_structure": "a calculated one from the Alexandria database"}, "values": {"curie_temperature_K": null}, "ground_state": {"method": "r²SCAN+U", "program": "dft", "energy_above_hull_meV_per_atom": 99, "magnetic_order": "ferromagnetic", "kind_of_order_is_decided_in_this_method": false}, "notes_on_the_results": {"notes": ["Without a U, this fit gave KCuF₃ five times its measured temperature, so with spins on Cu none of the figures below is given as a value.", "They are fitted to E = −Σ J e·e over pairs of unit vectors, so a positive J favours parallel spins. There are 6 couplings, out to 8.8 Å, which take in those of longer bonds. Of the couplings, 2 are too small to tell from none, and taken as none. The fit has no separate term for one bond within that reach, at 7.15 Å, so its coupling is either missing or taken in by others. The fit misses the energies by 0.00 meV per spin, where those energies span 0.11 meV per spin. The spins are Cu 1.0 μB, by the orders' net moments. One of the orders lies 0.08 meV per spin below the calculated order.", "The chief couplings in meV, each with the first atom's number of such neighbours: Cu–Cu 0.00 (2 at 4.57 Å), −0.04 (2 at 5.04 Å), +0.02 (2 at 6.43 Å), −0.01 (2 at 7.61 Å).", "All of one atom's couplings add up to: Cu −0.04 meV.", "Cooled in UppASD, the model ends in another collinear order, 0.08 meV per spin below this order. In that state the Cu–Cu pairs at 5.04 Å that are parallel in this order have a mean cosine of −1.00, and the Cu–Cu pairs at 7.61 Å that are parallel in this order have a mean cosine of −1.00.", "In a classical Monte Carlo (UppASD) the cooled state orders at 0.26 K, against 0.42 K in mean field. That state isn't the collinear order that was calculated. The Curie–Weiss temperature is −0.17 K for these classical spins.", "The remaining notes are on the crystal's structure and ground state.", "The magnetic order is undecided, since the lowest states are too close to rank with confidence.", "The gap depends on the order: in r²SCAN+U and on the same k-points, another state, with opposed spins and no net moment, has a gap that is 0.06 eV wider."]}, "run_times": {"this_property": ["r²SCAN+U single point, 14 runs (24 atoms, spin-polarised): from 11 s (32 k-points) to 26 s (36 k-points) on 16 vCPUs (AMD EPYC), summing to 3.4 min.", "UppASD, classical Heisenberg Monte Carlo temperature scan with the model's ground state (1 spin and 4 couplings per cell, supercells of some thousands of spins): 55 s on 16 vCPUs (AMD EPYC).", "Together these used 69 vCPU-minutes."]}}